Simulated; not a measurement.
{"formula": "CaAg2O4", "space_group": "I4_1/a", "property": "Seebeck coefficient against doping and temperature", "of": {"carriers": "holes"}, "method": {"name": "Boltzmann equation at a constant relaxation time, on r²SCAN's bands with spin–orbit coupling", "program": "The DFT code and BoltzTraP2 26.3.1", "known_error": "In our only tests with gaps over 1 eV in r²SCAN, on three oxides and TiCoSb, whose gaps reach 2.2 eV, it fell short of all 14 measured coefficients, typically by a third."}, "notes": ["BoltzTraP2 interpolated the bands from 122 k-points that symmetry leaves distinct, and misses further points near the edges by about 1 meV.", "Each mass is that of one parabolic band with as many holes and the same conductivity or Seebeck coefficient. Those are of the holes alone, and count the undoped crystal's own among them.", "The values without an axis are for grains of all orientations side by side.", "While one sign of carrier conducts, the coefficient depends on how the relaxation time changes with energy, and not on its length. The second set of values has scattering in proportion to the density of states, which in doped crystals missed measurements by more, nearly always falling short, and sometimes had the wrong sign.", "Doping only moves the Fermi level in the static crystal's bands, which is crude at 10²¹ per cm³. Phonon drag and polarons are left out, and whether the crystal can be so doped or so heated isn't calculated.", "The remaining notes are on the crystal's structure and ground state.", "In our tests on oxides and fluorides of Cu or Ag that is beyond divalent, the gap in r²SCAN was typically 45 to 65% narrower than HSE06's, which may itself be too wide."], "caution": "Some of these results are doubtful; see the notes after them.", "structure": {"origin_choice": 2, "cell": {"a": 5.939, "c": 10.056}, "sites": [["Ag", "8c", 0, 0, 0], ["Ca", "4b", 0, 0.25, 0.625], ["O", "16f", 0.1488, 0.0456, 0.8233]], "relaxed_in": "r²SCAN", "starting_structure": "a calculated one from the Materials Project"}, "values": {"net_doping_per_cm3": [1e+18, 1e+19, 1e+20, 1e+21], "seebeck_coefficient_microvolt_per_K": {"300 K": [786, 588, 389, 189], "600 K": [840, 641, 443, 245], "900 K": [440, 672, 481, 283]}, "seebeck_coefficient_with_scattering_by_density_of_states_microvolt_per_K": {"300 K": [767, 568, 370, 169], "600 K": [820, 621, 423, 224], "900 K": [-445, 602, 463, 266]}, "seebeck_coefficient_by_axis_microvolt_per_K": {"a": {"300 K": [783, 584, 386, 185], "600 K": [830, 631, 433, 233], "900 K": [392, 658, 467, 268]}, "c": {"300 K": [799, 601, 403, 205], "600 K": [872, 674, 476, 280], "900 K": [572, 710, 517, 319]}}, "conductivity_over_relaxation_time_1e18_per_ohm_m_s": {"300 K": [0.006, 0.06, 0.6, 5.7], "600 K": [0.0041, 0.041, 0.41, 3.9], "900 K": [0.0044, 0.031, 0.31, 3.0]}, "conductivity_over_relaxation_time_by_axis_1e18_per_ohm_m_s": {"a": {"300 K": [0.0072, 0.072, 0.72, 6.8], "600 K": [0.0047, 0.047, 0.47, 4.4], "900 K": [0.0049, 0.034, 0.33, 3.2]}, "c": {"300 K": [0.0036, 0.036, 0.36, 3.5], "600 K": [0.003, 0.03, 0.3, 2.9], "900 K": [0.0035, 0.026, 0.26, 2.6]}}, "undoped_seebeck_coefficient_microvolt_per_K": {"900 K": -452}, "undoped_seebeck_coefficient_with_scattering_by_density_of_states_microvolt_per_K": {"900 K": -727}, "undoped_seebeck_coefficient_by_axis_microvolt_per_K": {"a": {"900 K": -480}, "c": {"900 K": -346}}, "undoped_conductivity_over_relaxation_time_1e18_per_ohm_m_s": {"900 K": 0.0047}, "undoped_conductivity_over_relaxation_time_by_axis_1e18_per_ohm_m_s": {"a": {"900 K": 0.0055}, "c": {"900 K": 0.003}}, "undoped_carriers_of_each_sign_per_cm3": {"900 K": 3.1e+17}, "fermi_level_below_the_valence_band_top_eV": {"300 K": [-0.19, -0.13, -0.07, 0.0], "600 K": [-0.42, -0.3, -0.18, -0.06], "900 K": [-0.67, -0.49, -0.31, -0.13]}, "conductivity_mass_in_electron_masses": {"300 K": [4.7, 4.7, 4.7, 4.9], "600 K": [6.8, 6.8, 6.9, 7.2], "900 K": [9.1, 9.1, 9.1, 9.5]}, "seebeck_mass_in_electron_masses": {"300 K": [9.6, 9.6, 9.6, 8.7], "600 K": [7.3, 7.3, 7.3, 7.0], "900 K": [6.5, 6.5, 6.5, 6.4]}, "highest_power_factor_over_relaxation_time_1e10_W_per_m_K2_s": {"300 K": 20, "600 K": 23, "900 K": 24}, "doping_at_that_power_factor_per_cm3": {"300 K": 1e+21, "600 K": 1e+21, "900 K": 1e+21}, "seebeck_coefficient_at_that_power_factor_microvolt_per_K": {"300 K": 189, "600 K": 245, "900 K": 283}, "gap_of_these_bands_eV": 1.33}, "ground_state": {"method": "r²SCAN", "program": "dft", "energy_above_hull_meV_per_atom": 0, "magnetic_order": "none"}, "notes_on_the_results": {"notes": ["The undoped crystal's own electrons and holes change the coefficient by 10 μV/K or more up to 10¹⁸ per cm³ at 900 K, and the second set's often at heavier doping and lower temperature too. Those values hang on the gap, and on giving electrons and holes the same relaxation time. r²SCAN usually makes a gap too narrow. HSE06 gives these bands a gap of 2.48 eV.", "The bands have a gap of 1.33 eV, against a gap of 1.33 eV without spin–orbit coupling.", "Within 0.3 eV of their top, the valence bands have maxima at the zone-boundary point k = (0.5, 0, 0.5) (2 valleys), at Γ (one valley, 0.06 eV lower), at a point near k = (0.12, 0.24, 0) (4 valleys, 0.12 eV lower), at the zone-boundary point k = (0.5, 0.5, 0) (2 valleys, 0.13 eV lower) and further off at other points. Here k is in the reciprocal axes of the conventional cell. Valleys with a barrier of under 15 meV between them count as one.", "The undoped values hang on the gap, and the coefficient above all on the assumption that electrons and holes have the same relaxation time. At 300 and 600 K the gap is too wide for the sums to give them.", "The highest power factor is sought among the dopings of 10¹⁷ to 10²¹ per cm³ that give the coefficient the carriers' own sign, and leave the Fermi level within 0.5 eV of the gap. At 300, 600 and 900 K it is still rising at one of those limits.", "The remaining notes are on the crystal's structure and ground state.", "Learned potentials relaxed some other structures of this formula and put them higher, and DFT didn't calculate them, so one may still be lower."]}, "run_times": {"this_property": ["r²SCAN+SOC single point with band energies, 2 runs (14 atoms, 4×4×4 k-mesh): 14 s (bands at 39 k-points) and 35 s (bands at 123 k-points) on 16 vCPUs (AMD EPYC).", "BoltzTraP2, band interpolation and Boltzmann transport (14 atoms, 16 bands, 122 irreducible k-points): 8 s on 4 vCPUs (AMD EPYC).", "BoltzTraP2, band interpolation and search for valleys (14 atoms, 16 bands, 122 irreducible k-points): 3 s on 4 vCPUs (AMD EPYC).", "Together these used 14 vCPU-minutes."]}}